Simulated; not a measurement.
{"formula": "Cu2BeSiTe4", "space_group": "I-42m", "property": "point defect", "of": {"defect": "Be on Si's site"}, "method": {"name": "DD-RSH-CAM supercell at one k-point, with the atoms held where r²SCAN+rVV10 left them after a search in PBEsol, and corrected for its size", "program": "VASP 6.6.1, with our DFT code for the band gap and the permittivities, and pydefect 0.10.1 for the correction", "known_error": "This sort of defect wasn't checked systematically, but donors' levels deeper than 0.1 eV were 0.4 eV from measured ones on average, and anion vacancies' 0.2 eV."}, "notes": ["Charges from 0 to −2 were calculated, in a supercell of 48 atoms whose images lie 10.9 Å apart. There, at one mean-value k-point, away from Γ, VASP relaxed eight defect structures with PBEsol, and then, with r²SCAN+rVV10, the best at each charge that the defect held. A relaxation stops, often at its first step in the second functional, once it is predicted to gain under 4 meV more in the first or 8 meV in the second, and that gain is counted. One that runs out of steps may have up to 50 meV left. The size correction (after Kumagai and Oba) uses a static permittivity of 11.9 to 12.0 by axis.", "This Be has no valence electron left to give once the defect's charge is −2, so at 0 the further holes are on the host's atoms. Only the nearest neighbours are listed, so longer bonds may be left out.", "The remaining notes are on the crystal's structure and ground state.", "The ground state's two gaps alone don't show whether spin–orbit coupling has inverted the bands.", "r²SCAN+rVV10 puts Cu's and Ag's filled d levels too high, so such a compound's gap is typically 0.6 to 1.1 eV too narrow, and can close.", "With spin–orbit coupling a gap in r²SCAN+rVV10 is usually too narrow, unless the bands are inverted, so it needn't be nearer the real one than the gap without."], "caution": "Some of these results are doubtful; see the notes after them.", "values": {"host_band_gap_eV": 0.94, "stable_charges": [0, -1, -2], "further_charges_may_be_stable": true, "transition_levels": [{"charges": "0/-1", "above_valence_band_eV": null, "below_conduction_band_eV": null}, {"charges": "-1/-2", "above_valence_band_eV": null, "below_conduction_band_eV": null}]}, "structure": {"cell": {"a": 5.786, "c": 11.838}, "sites": [["Cu", "4d", 0, 0.5, 0.25], ["Be", "2a", 0, 0, 0], ["Si", "2b", 0, 0, 0.5], ["Te", "8i", 0.244, 0.244, 0.1245]], "relaxed_in": "r²SCAN+rVV10", "starting_structure": "a calculated one, made by putting other elements into a structure from the Materials Project or the Crystallography Open Database and relaxing it with the learned potential PET-OMat"}, "ground_state": {"method": "r²SCAN+rVV10", "program": "our DFT code", "energy_above_hull_meV_per_atom": 33, "magnetic_order": "none"}, "notes_on_the_results": {"notes": ["VASP then ran DD-RSH-CAM on three of the defect's structures and on the perfect cell, with the atoms held. Those are the states that were stable in r²SCAN or might become so, and the hybrid hasn't tested any other charge. The valence-band top is the perfect cell's highest level, moved by r²SCAN's step from its k-point to the true top, and the gap of 0.9 eV is DD-RSH-CAM's by our DFT code. These values leave out spin–orbit coupling, which narrows the ground state's gap by 0.16 eV. DD-RSH-CAM's share of exact exchange falls from 100% at short range to 9% at long range, which is the inverse of the crystal's electronic permittivity, and is half way between at 0.4 Å. In our tests DD-RSH-CAM gives Cu₂O its measured gap, but makes those of CuCl, CuBr and CuI 0.5 to 0.8 eV too wide.", "A carrier is widely spread in the hybrid. In so small a cell its exchange with itself and the size correction then make its level too deep, so that isn't settled. In our tests such acceptors came out 0.15 to 0.35 eV deeper than measured.", "As the Fermi level rises through the gap, the defect's charge goes from 0 to −1, then −2. (0/−1) isn't settled, and came out 0.02 eV above the valence-band top and 0.92 eV below the conduction-band bottom. (−1/−2) isn't settled, and came out 0.39 eV above the valence-band top and 0.55 eV below the conduction-band bottom. No positive state was found to be stable in the gap.", "Counting from the valence-band top, the study from r²SCAN+rVV10's energies, in HSE06's gap of 0.8 eV, has (0/−1) not settled; (−1/−2) at 0.14 eV. That puts (−1/−2) 0.67 eV below HSE06's conduction-band bottom.", "At a charge of −2, it has 4 Te at 2.45 Å, where Si had 4 Te at 2.56 Å. At a charge of −1, with one unpaired electron and 46% of the atoms' spin on five Te, it has 4 Te at 2.45 Å, where Si had 4 Te at 2.56 Å. At a charge of 0, it has 4 Te at 2.46 Å, where Si had 4 Te at 2.56 Å.", "At a charge of 0 a carrier has a wide orbital, which in so small a cell gains up to 0.16 eV too much by exchange with itself, so it may be bound that much less.", "No run was made at a positive charge, since the search stops where PBEsol shows no level of the defect's own for more holes, so such a state isn't ruled out."]}, "run_times": {"this_property": ["Our DFT code, r²SCAN DFPT permittivity and Born charges with their ground state (8 atoms, 200 k-points, further k-points of its own for the field's response): 3.0 min on 4 vCPUs (Intel Xeon 6975P-C).", "Our DFT code, RPA@r²SCAN dielectric matrix at one q-point with its ground state (8 atoms, 4 k-points, 827 empty bands, 150 eV screening cutoff): 19 s on 16 vCPUs (AMD EPYC).", "Our DFT code, DD-RSH-CAM single point, 2 runs (8 atoms, 75 k-points): 39 to 50 s each on 16 vCPUs (AMD EPYC).", "Our DFT code, DD-RSH-CAM's screened stand-in single point with band energies (8 atoms, 75 k-points, bands at 3 k-points): 1.7 min on 16 vCPUs (AMD EPYC).", "Our DFT code, r²SCAN single point, 2 runs (8 atoms): 6 s (75 k-points) and 17 s (200 k-points) on 4 vCPUs.", "Our DFT code, r²SCAN single point with band energies, 3 runs (8 atoms): from 8 s (5×5×5 k-mesh, bands at 4 k-points) to 18 s (147 k-points, bands at 71 k-points) on 4 vCPUs, summing to 35 s.", "Our DFT code, HSE06 single point with band energies (8 atoms, 75 k-points, bands at 3 k-points): 89 s on 16 vCPUs (AMD EPYC).", "Our DFT code, HSE06 single point (8 atoms, 75 k-points): 22 s on 16 vCPUs (AMD EPYC).", "Our DFT code, r²SCAN DFPT Γ-point phonons, permittivity and Born charges with their ground state (8 atoms, 200 k-points, further k-points of its own for the field's response): 2.7 min on 4 vCPUs (AMD EPYC 9R45).", "pydefect, finite-size charge corrections, 8 runs: 2 to 3 s each on 4 vCPUs, summing to 18 s.", "Its runs, timed or not, include those on the perfect crystal, and the semilocal search for the defect's structures."]}}